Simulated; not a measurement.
{"formula": "TeO2", "space_group": "P2_12_12_1", "property": "point defect", "of": {"defect": "Sn on Te's site"}, "method": {"name": "r²SCAN supercell at one k-point, searched from several starting structures in PBEsol, corrected for its size, and set against HSE06's band edges", "program": "VASP 6.6.1, with our DFT code for the band edges and the permittivity, and pydefect 0.10.1 for the correction", "known_error": "This sort of defect wasn't checked systematically, but donors' levels deeper than 0.1 eV were 0.4 eV from measured ones on average, and anion vacancies' 0.6 eV; formation energies were 0.5 eV off for Schottky and Frenkel pairs, nearly all in halides, and a like calculation of neutral oxygen vacancies was 0.8 eV off."}, "notes": ["Charges from 0 to −2 were calculated, in a supercell of 48 atoms whose images lie 9.8 Å apart. There, at one mean-value k-point, away from Γ, VASP relaxed eight defect structures with PBEsol, and then, with r²SCAN, the best at each charge that the defect held. A relaxation stops, often at its first step in the second functional, once it is predicted to gain under 4 meV more in the first or 8 meV in the second, and that gain is counted. One that runs out of steps may have up to 50 meV left. The size correction (after Kumagai and Oba) uses a static permittivity of 11 to 22 by axis.", "The remaining notes are on the crystal's structure and ground state.", "The gap in r²SCAN is typically 20 to 30% too narrow, by our tests.", "With spin–orbit coupling a gap in r²SCAN is usually too narrow, so it needn't be nearer the real one than the gap without."], "caution": "Some of these results are doubtful; see the notes after them.", "structure": {"cell": {"a": 4.433, "b": 4.882, "c": 8.785}, "sites": [["Te", "4a", 0.1184, 0.0321, 0.3975], ["O", "4a", 0.1712, 0.2464, 0.2246], ["O", "4a", 0.2252, 0.3572, 0.5397]], "relaxed_in": "r²SCAN", "starting_structure": "a measured one from the Crystallography Open Database"}, "values": {"host_band_gap_eV": 4.25, "stable_charges": [0, -1, -2], "further_charges_may_be_stable": true, "transition_levels": [{"charges": "0/-1", "above_valence_band_eV": 2.13, "below_conduction_band_eV": 2.11}, {"charges": "-1/-2", "above_valence_band_eV": 2.19, "below_conduction_band_eV": 2.06}], "formation_energy_with_fermi_level_at_valence_band_top_eV": {"0": 2.56, "-1": 4.7, "-2": 6.89}, "formation_energy_with_fermi_level_in_mid_gap_eV": 2.56, "growth_for_these_energies": {"favours_the_defect": "most", "chemical_potentials_from_elements_at_0_K_eV": {"Sn": -2.62, "Te": 0.0}, "in_equilibrium_with": ["solid SnTe₃O₈ from the Materials Project"]}, "unpaired_electrons": {"0": 0, "-1": 1, "-2": 0}, "capture_of_a_carrier": {"charge_before": -1, "captures": "hole", "zero_phonon_line_eV": 2.13, "relaxation_energy_eV": 1.19, "mean_phonon_energy_meV": 40, "huang_rhys_factor": null, "classical_barrier_to_nonradiative_capture_eV": 0.19, "emission_peak_if_radiative_eV": 0.95, "emission_width_at_300_K_eV": 0.64}}, "ground_state": {"method": "r²SCAN", "program": "our DFT code", "energy_above_hull_meV_per_atom": 0, "magnetic_order": "none"}, "notes_on_the_results": {"notes": ["Aligned by the mean electrostatic potential, HSE06's valence-band top lies 0.50 eV below r²SCAN's, and its conduction-band bottom 0.28 eV above r²SCAN's, whose gap is 3.46 eV with the supercell's settings. These values leave out spin–orbit coupling, which narrows the ground state's gap by 0.13 eV. Unless it is said below, a deep level stays put while those edges move, so its depth changes by that edge's shift.", "At a charge of −2, it has 4 O at 2.08 to 2.40 Å, where Te had 4 O at 1.86 to 2.18 Å, and lies 0.3 Å off the site. At a charge of −1, with one unpaired electron and 49% of the atoms' spin on one Sn, it has 4 O at 1.99 to 2.19 Å, where Te had 4 O at 1.86 to 2.18 Å. At a charge of 0, it has 5 O at 1.94 to 2.35 Å, where Te had 4 O at 1.86 to 2.18 Å, and lies 0.4 Å off the site, and one O atom has moved 0.9 Å off its site.", "At a charge of −1 the defect can capture a hole from the valence-band top, which frees 2.13 eV. The atoms then move, by 8.6 amu^½ Å in mass-weighted distance, and give 1.19 eV to phonons, so the emission peaks at 0.95 eV. Of that relaxation, 0.29 eV is the correction for the cell's size, mostly for the ions' polarisation beyond it. The motion and its forces are only those within the cell. By the forces that set off that motion, the phonons' mean energy is 40 meV, and so the Huang–Rhys factor is 29. That makes the band 0.52 eV wide at half its height in the cold, and 0.64 eV at 300 K. The two states' parabolas cross 0.19 eV up, which is the classical barrier to capture without light. Any error in HSE06's gap passes into these energies. Stiff modes rule the phonons' mean energy, and far softer ones the atoms' motion, so that Huang–Rhys factor can't be trusted. In our tests in GaN, this method's emission peaks were 0.15 to 0.9 eV too low.", "No run was made at a positive charge, since the search stops where PBEsol shows no level of the defect's own for more holes, so such a state isn't ruled out.", "O₂ is taken as no richer than at 1000 K and 1 bar, and all else is at 0 K. With the Fermi level less than 0.80 eV below the conduction-band bottom its energy is below zero, so it would form until it had pushed the Fermi level back.", "The charge −1 is stable by only 0.03 eV, which is within this method's error, so it may not be stable at all. Only the nearest neighbours are listed, so longer bonds may be left out. HSE06 often makes so wide a gap too narrow, by a few tenths of an eV or, in the widest, by over 2 eV, so levels may lie further from one edge or both than is given, and one just inside the true gap may be missed. The edges' error also passes into the formation energies of charged states, and of those with a shallow or localised carrier."]}, "run_times": {"this_property": ["Our DFT code, r²SCAN single point (12 atoms, 48 k-points): 8 s on 4 vCPUs (AMD EPYC).", "Our DFT code, HSE06 single point with band energies (12 atoms, 32 k-points, bands at 4 k-points): 43 s on 16 vCPUs (AMD EPYC).", "Our DFT code, r²SCAN single point with band energies (12 atoms, 108 k-points, bands at 4 k-points): 9 s on 4 vCPUs (AMD EPYC).", "Our DFT code, r²SCAN DFPT Γ-point phonons, permittivity and Born charges with their ground state (12 atoms, 48 k-points, further k-points of its own for the field's response): 21 s on 16 vCPUs (AMD EPYC).", "pydefect, finite-size charge corrections, 8 runs: 2 to 3 s each on 4 vCPUs (AMD EPYC), summing to 17 s.", "Its runs, timed or not, include those on the perfect crystal, and any on an element, but not those behind its hull of competing phases."]}}